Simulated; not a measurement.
{"layers_of": "Al(CH3)", "formula": "AlCH3", "series": "Only the coverage changes.", "face": "RuAl(110)", "about": "Part of a network of reactions for the thermal atomic layer deposition of RuAl on itself. The slab was cut from the crystal at rev-vdW-DF2's lattice (a = 2.993 Å), and is 6.3 Å thick, with its lowest 50% of atoms held and Al and Ru outermost. In rev-vdW-DF2 its surface energy is 42% above that of the lowest face that was tried, (100), at chemical potentials midway between those of the film's equilibria with its two neighbouring solids. In rev-vdW-DF2's tests of this slab with Cl, CO and an adatom, a finer k-mesh than the energies' moved an energy of adsorption by up to 0.007 eV (0.4%), a wider cell (where the site was the same) by 0.01 eV (0.6%), and more held layers by 0.05 eV (2.7%), where the percentages are of those energies' mean size. The clean slab has no moment in rev-vdW-DF2, but r²SCAN+rVV10 has a magnetic state that is 1 meV an atom lower, which isn't used.", "method": "Plane-wave PAW DFT in our DFT code. rev-vdW-DF2 made the structures and vibrations, from starts that learned potentials proposed, and r²SCAN+rVV10, optB88-vdW and RPBE are single points on those structures. optB88-vdW is close kin to rev-vdW-DF2, so their agreement shows little. RPBE has no dispersion, so it binds large fragments too weakly, to the slab and to each other. A star marks what is adsorbed. Energies are electronic, with no zero-point energy unless they say so. PET-MAD ran with D3 dispersion. The slab is Al32Ru32, with its lowest 32 atoms held, in a cell of 1.01 nm² by 25 Å, with a dipole correction. Its k-mesh is 2×2 shifted for structures and 3×3 for energies, which are extrapolated from a Gaussian smearing of 0.2 eV. Each energy had a search for lower electronic states. rev-vdW-DF2's also tested for a magnet, and the other methods have spin only where it found one. Each layer is the lowest that was found with every copy whole and touching the slab, and with no atom of the slab over about 1.8 Å from its site. It has to repeat with the cell, so an order that doesn't fit is missed. Copies may not come within bonding distance, of about 1.25 single bonds, except by metal, Si or B atoms, or as bare P. Nothing here tests a layer against breaking up, or against a compound of the film.", "known_errors": ["Against 9 binding energies of H, O and small molecules on Ru, Rh and Ir, derived from measurements, the mean absolute error was 0.33 eV (29% of the mean size) in rev-vdW-DF2, 0.49 (43%) in r²SCAN+rVV10, 0.33 (29%) in optB88-vdW and 0.29 (25%) in RPBE. In rev-vdW-DF2, all of them were too strong. RPBE's error is mostly that of NH₃ and two alkanes, which it binds too weakly or not at all. In rev-vdW-DF2, 7 differences between them of over 0.2 eV (0.61 on average) were 25% off, and 100% had the right sign. So rev-vdW-DF2 missed our pass mark (0.2 eV and 25%, with differences under 50% off and 85% right in sign). Trends between faces are barely tested. No measured case had a halogen, a precursor or a large ligand, or was on Mo or a compound.", "Against the 7 densest layers seen in vacuum on Ru and Rh, the mean absolute error was 0.10 of a layer (17% of the mean size) in rev-vdW-DF2, 0.14 (23%) in r²SCAN+rVV10, 0.10 (17%) in optB88-vdW and 0.08 (14%) in RPBE. Ours end where one more molecule binds by under 30 kT, partly at assumed temperatures, and Cl's and Br's were 56% and 31% too dense in rev-vdW-DF2, though slow sticking may limit the measured ones. Against 2 measured falls of binding with coverage on Ru, the mean absolute error was 0.18 eV (41% of the mean size) in rev-vdW-DF2, 0.15 (34%) in r²SCAN+rVV10, 0.18 (40%) in optB88-vdW and 0.07 (16%) in RPBE. So rev-vdW-DF2 met our pass mark (20% in the layers, and 0.2 eV and 50% in the falls). No measured case was of a large ligand, or on Mo or a compound.", "For 42 random fragments and faces, a search twice as long from another seed differed by 0.010 eV a copy on average over 216 counts (4% of their mean change with coverage), and 0.24 at worst, where no atom of the slab had moved by over 0.8 Å. Where one had, it was 0.037 eV a copy on average over 69 counts (11% of their mean change with coverage), and 0.23 at worst.", "In 54 random cases with no spin in the narrower cells, VASP's r²SCAN+rVV10 gave the changes in a copy's mean energy with coverage within 0.011 eV of this program's on average (2.4% of their mean size), and 0.05 eV at worst."], "search": "At each count the learned potential PET-MAD began 80 to 96 relaxations, of ordered and random arrangements and of changes to the lowest. Another learned potential also ranked the lowest, with short anneals. DFT relaxed up to 4 of each count, and a lower one may exist.", "reaction": "Al(solid) + CH4(g) → Al(CH3)* + 0.5 H2(g)", "how_to_read": "A further copy's energy is the mean for those added since the row before. Structures have z from the clean slab's highest atom, and leave out H. Distances between copies leave out H. Only the last listed copy vibrates, with everything else still, and it needn't be a typical one.", "clean_face_in_rev-vdW-DF2": {"sides_Å": [[10.37, 0.0], [-3.46, 9.77]], "repeats_of_its_smallest_cell": 8, "work_function_eV": 4.91, "highest_atoms_Å": "Al 6.91 6.11 -2.12; Al 1.73 6.11 -2.12; Al 5.18 3.67 -2.12; Al 8.64 1.22 -2.12; Al 0.00 3.67 -2.12; Al 3.46 1.22 -2.12; Al 3.46 8.55 -2.12; Al -1.73 8.55 -2.12; Ru 4.32 6.11 -2.13; Ru -0.86 6.11 -2.13; Ru 2.59 3.67 -2.13; Ru 6.05 1.22 -2.13; Ru 7.78 3.67 -2.13; Ru 0.86 1.22 -2.13; Ru 0.86 8.55 -2.13; Ru 6.05 8.55 -2.13; Al 5.18 7.33 0.00; Al 0.00 7.33 0.00; Al 3.46 4.89 0.00; Al 6.91 2.44 0.00; Al -1.72 4.88 0.00; Al 1.73 2.44 0.00; Al 5.18 0.00 0.00; Al 0.00 0.00 0.00; Ru 6.05 4.89 -0.03; Ru 0.87 4.89 -0.03; Ru 4.32 2.44 -0.03; Ru 7.78 0.00 -0.03; Ru -0.86 2.44 -0.03; Ru 2.59 0.00 -0.03; Ru 2.59 7.33 -0.03; Ru -2.59 7.33 -0.03"}, "layers": [{"copies": 1, "per_nm²": 1.0, "each_further_copy_eV": {"rev-vdW-DF2": -0.94, "r²SCAN+rVV10": -1.01, "optB88-vdW": -1.03, "RPBE": -0.6, "range": "0.43 eV, 48% of their mean size (0.09 eV without RPBE)", "signs": "agree"}, "in_rev-vdW-DF2": {"copies_by_their_bonds": {"Al to 2 Al and 2 Ru": 1}, "bonds_to_the_slab_Å": {"Al–Al": "2.85", "Al–Ru": "2.47"}, "mean_bader_charge_e": 1.04, "work_function_eV": 4.72, "largest_move_of_a_slab_atom_Å": 0.1, "the_last_copy's_wavenumbers_cm-1": "50 57 74 159 175 238 619 620 633 1152 1391 1393 2931 3014 3020", "structure_Å": "Al 6.91 6.11 1.91; C 6.92 6.10 3.87"}}, {"copies": 2, "per_nm²": 2.0, "each_further_copy_eV": {"rev-vdW-DF2": -1.27, "r²SCAN+rVV10": -1.42, "optB88-vdW": -1.36, "RPBE": -0.92, "range": "0.50 eV, 40% of their mean size (0.15 eV without RPBE)", "signs": "agree"}, "mean_of_all_copies_eV": {"rev-vdW-DF2": -1.11, "r²SCAN+rVV10": -1.21, "optB88-vdW": -1.19, "RPBE": -0.76}, "in_rev-vdW-DF2": {"copies_by_their_bonds": {"Al to 2 Al and 2 Ru": 2}, "bonds_to_the_slab_Å": {"Al–Al": "2.90", "Al–Ru": "2.44 to 2.48"}, "to_the_nearest_other_copy_Å": "3.14", "contacts_of_bonding_length_between_copies": {"Al–Al": 1}, "mean_bader_charge_e": 1.07, "work_function_eV": 4.62, "largest_move_of_a_slab_atom_Å": 0.13, "the_last_copy's_wavenumbers_cm-1": "54 75 97 159 199 246 612 623 634 1158 1387 1396 2929 3005 3017", "structure_Å": "Al 1.68 6.05 1.97; C 1.50 5.80 3.90; Al 3.49 8.61 1.97; C 3.67 8.88 3.90"}}, {"copies": 4, "per_nm²": 3.9, "each_further_copy_eV": {"rev-vdW-DF2": -1.26, "r²SCAN+rVV10": -1.43, "optB88-vdW": -1.34, "RPBE": -0.81, "range": "0.62 eV, 51% of their mean size (0.17 eV without RPBE)", "signs": "agree"}, "mean_of_all_copies_eV": {"rev-vdW-DF2": -1.18, "r²SCAN+rVV10": -1.32, "optB88-vdW": -1.27, "RPBE": -0.79}, "in_rev-vdW-DF2": {"copies_by_their_bonds": {"Al to 2 Al and 2 Ru": 4}, "bonds_to_the_slab_Å": {"Al–Al": "2.81 to 3.09", "Al–Ru": "2.46"}, "to_the_nearest_other_copy_Å": "3.03", "contacts_of_bonding_length_between_copies": {"Al–Al": 4}, "mean_bader_charge_e": 1.09, "work_function_eV": 4.56, "largest_move_of_a_slab_atom_Å": 0.12, "the_last_copy's_wavenumbers_cm-1": "79 150 162 166 238 258 609 623 633 1167 1389 1393 2932 3003 3017", "structure_Å": "Al 8.44 1.36 2.02; C 7.98 1.69 3.91; Al 0.20 3.52 2.02; C 0.67 3.19 3.91; Al 1.53 6.25 2.02; C 1.06 6.58 3.91; Al 3.66 8.41 2.02; C 4.12 8.09 3.91"}}, {"copies": 6, "per_nm²": 5.9, "each_further_copy_eV": {"rev-vdW-DF2": -1.34, "r²SCAN+rVV10": -1.37, "optB88-vdW": -1.45, "RPBE": -0.84, "range": "0.61 eV, 49% of their mean size (0.11 eV without RPBE)", "signs": "agree"}, "mean_of_all_copies_eV": {"rev-vdW-DF2": -1.24, "r²SCAN+rVV10": -1.34, "optB88-vdW": -1.33, "RPBE": -0.8}, "in_rev-vdW-DF2": {"copies_by_their_bonds": {"Al to 2 Al and 2 Ru": 6}, "bonds_to_the_slab_Å": {"Al–Al": "2.81 to 3.00", "Al–Ru": "2.46 to 2.48"}, "to_the_nearest_other_copy_Å": "3.14", "contacts_of_bonding_length_between_copies": {"Al–Al": 4}, "mean_bader_charge_e": 1.05, "work_function_eV": 4.62, "largest_move_of_a_slab_atom_Å": 0.16, "the_last_copy's_wavenumbers_cm-1": "75 88 168 183 231 251 594 621 631 1166 1391 1396 2924 2996 3016", "structure_Å": "Al 1.77 6.25 1.94; C 1.97 6.67 3.86; Al 8.55 1.11 1.94; C 8.24 0.78 3.86; Al 6.87 5.96 1.94; C 6.68 5.55 3.86; Al 3.55 1.33 1.94; C 3.87 1.65 3.86; Al 0.05 3.63 2.04; C 0.17 3.53 4.01; Al -1.78 8.59 2.04; C -1.88 8.68 4.01"}}, {"copies": 7, "per_nm²": 6.9, "each_further_copy_eV": {"rev-vdW-DF2": -1.32, "r²SCAN+rVV10": -1.54, "optB88-vdW": -1.42, "RPBE": -0.53, "range": "1.01 eV, 84% of their mean size (0.22 eV without RPBE)", "signs": "agree"}, "mean_of_all_copies_eV": {"rev-vdW-DF2": -1.25, "r²SCAN+rVV10": -1.37, "optB88-vdW": -1.34, "RPBE": -0.76}, "in_rev-vdW-DF2": {"copies_by_their_bonds": {"Al to 2 Al and 2 Ru": 7}, "bonds_to_the_slab_Å": {"Al–Al": "2.78 to 3.10", "Al–Ru": "2.45 to 2.48"}, "to_the_nearest_other_copy_Å": "3.02 to 3.14", "contacts_of_bonding_length_between_copies": {"Al–Al": 6}, "mean_bader_charge_e": 1.06, "work_function_eV": 4.61, "largest_move_of_a_slab_atom_Å": 0.15, "the_last_copy's_wavenumbers_cm-1": "74 98 171 173 230 252 591 620 629 1166 1388 1397 2921 2999 3029", "structure_Å": "Al 1.77 6.24 1.94; C 1.85 6.73 3.85; Al 8.51 1.14 1.94; C 8.03 0.91 3.84; Al -1.91 8.68 2.02; C -2.37 8.96 3.93; Al 7.13 5.96 2.00; C 7.65 5.61 3.88; Al 5.02 3.79 2.02; C 4.64 4.12 3.94; Al 3.60 1.12 2.02; C 4.01 0.82 3.93; Al 0.06 3.62 2.04; C 0.33 3.45 3.99"}}, {"copies": 8, "per_nm²": 7.9, "each_further_copy_eV": {"rev-vdW-DF2": -1.38, "r²SCAN+rVV10": -1.57, "optB88-vdW": -1.47, "RPBE": -0.55, "range": "1.02 eV, 82% of their mean size (0.19 eV without RPBE)", "signs": "agree"}, "mean_of_all_copies_eV": {"rev-vdW-DF2": -1.27, "r²SCAN+rVV10": -1.39, "optB88-vdW": -1.36, "RPBE": -0.74}, "in_rev-vdW-DF2": {"copies_by_their_bonds": {"Al to 2 Al and 2 Ru": 8}, "bonds_to_the_slab_Å": {"Al–Al": "2.83 to 3.06", "Al–Ru": "2.46"}, "to_the_nearest_other_copy_Å": "3.02", "contacts_of_bonding_length_between_copies": {"Al–Al": 8}, "mean_bader_charge_e": 1.08, "work_function_eV": 4.64, "largest_move_of_a_slab_atom_Å": 0.1, "the_last_copy's_wavenumbers_cm-1": "122 170 193 209 242 258 588 615 629 1162 1392 1392 2942 3014 3024", "structure_Å": "Al 8.79 8.45 2.01; C 9.20 8.16 3.93; Al 3.31 8.66 2.01; C 2.90 8.94 3.93; Al -0.15 11.10 2.01; C -0.55 11.39 3.93; Al 1.88 6.00 2.01; C 2.28 5.71 3.93; Al 10.22 3.77 2.01; C 9.81 4.06 3.93; Al 6.76 6.22 2.01; C 6.36 6.50 3.93; Al 5.33 10.89 2.01; C 5.74 10.60 3.93; Al 5.33 3.56 2.01; C 5.74 3.27 3.93"}}, {"copies": 9, "per_nm²": 8.9, "each_further_copy_eV": {"rev-vdW-DF2": 0.91, "r²SCAN+rVV10": 0.75, "optB88-vdW": 0.86, "RPBE": 1.86, "range": "1.11 eV, 101% of their mean size (0.16 eV without RPBE)", "signs": "agree"}, "mean_of_all_copies_eV": {"rev-vdW-DF2": -1.02, "r²SCAN+rVV10": -1.15, "optB88-vdW": -1.11, "RPBE": -0.45}, "in_rev-vdW-DF2": {"copies_by_their_bonds": {"Al to 2 Al and 2 Ru": 5, "Al to 1 Al and 2 Ru": 4}, "bonds_to_the_slab_Å": {"Al–Al": "2.61 to 3.17", "Al–Ru": "2.44 to 2.60"}, "to_the_nearest_other_copy_Å": "2.91 to 2.96", "contacts_of_bonding_length_between_copies": {"Al–Al": 10}, "mean_bader_charge_e": 1.05, "work_function_eV": 4.54, "largest_move_of_a_slab_atom_Å": 0.35, "the_last_copy_is_bonded": "Al to 2 Al and 2 Ru", "the_last_copy's_wavenumbers_cm-1": "134 170 207 246 260 294 587 607 646 1167 1388 1404 2934 3007 3029", "structure_Å": "Al 8.42 1.50 2.08; C 8.03 1.78 4.00; Al 0.21 3.46 1.99; C 0.75 2.82 3.79; Al 5.99 8.47 1.97; C 5.89 8.33 3.95; Al 1.61 6.07 2.03; C 1.28 5.99 3.99; Al 3.09 8.63 2.10; C 2.61 8.80 4.00; Al 3.57 1.28 2.05; C 3.92 1.47 4.00; Al -1.45 8.54 2.11; C -1.34 8.47 4.09; Al 7.22 5.78 2.05; C 7.84 5.23 3.85; Al 4.99 3.88 1.99; C 4.65 4.56 3.83"}}, {"copies": 10, "per_nm²": 9.9, "each_further_copy_eV": {"rev-vdW-DF2": 0.78, "r²SCAN+rVV10": 0.6, "optB88-vdW": 0.78, "RPBE": 1.76, "range": "1.16 eV, 118% of their mean size (0.18 eV without RPBE)", "signs": "agree"}, "mean_of_all_copies_eV": {"rev-vdW-DF2": -0.84, "r²SCAN+rVV10": -0.98, "optB88-vdW": -0.92, "RPBE": -0.23}, "in_rev-vdW-DF2": {"copies_by_their_bonds": {"Al to 2 Al and 2 Ru": 6, "Al to 1 Al and 2 Ru": 4}, "bonds_to_the_slab_Å": {"Al–Al": "2.55 to 3.12", "Al–Ru": "2.44 to 2.64"}, "to_the_nearest_other_copy_Å": "2.87 to 2.91", "contacts_of_bonding_length_between_copies": {"Al–Al": 15}, "mean_bader_charge_e": 1.03, "work_function_eV": 4.41, "largest_move_of_a_slab_atom_Å": 0.34, "the_last_copy_is_bonded": "Al to 2 Al and 2 Ru", "the_last_copy's_wavenumbers_cm-1": "183 216 227 249 252 302 585 606 625 1163 1395 1407 2976 3045 3063", "structure_Å": "Al 8.64 1.42 2.11; C 8.86 1.28 4.09; Al 0.17 3.60 2.03; C 0.53 3.55 3.98; Al 5.93 8.38 1.91; C 5.53 7.83 3.80; Al 1.32 6.22 2.05; C 0.56 6.56 3.83; Al 3.06 8.82 2.16; C 2.46 9.02 4.04; Al 3.33 1.36 2.03; C 3.13 1.68 3.98; Al -1.55 8.62 2.11; C -1.76 8.78 4.09; Al 7.29 5.82 2.16; C 7.68 5.31 4.04; Al 5.42 3.32 2.06; C 5.97 2.71 3.84; Al 4.24 5.99 1.99; C 3.78 5.35 3.82"}}, {"copies": 11, "per_nm²": 10.9, "each_further_copy_eV": {"rev-vdW-DF2": 2.8, "r²SCAN+rVV10": 2.57, "optB88-vdW": 2.92, "RPBE": 3.87, "range": "1.30 eV, 43% of their mean size (0.35 eV without RPBE)", "signs": "agree"}, "mean_of_all_copies_eV": {"rev-vdW-DF2": -0.51, "r²SCAN+rVV10": -0.66, "optB88-vdW": -0.57, "RPBE": 0.14}, "in_rev-vdW-DF2": {"copies_by_their_bonds": {"Al to 2 Al and 2 Ru": 6, "Al to 1 Al and 2 Ru": 4, "Al to 2 Ru": 1}, "bonds_to_the_slab_Å": {"Al–Al": "2.56 to 3.14", "Al–Ru": "2.37 to 2.70"}, "to_the_nearest_other_copy_Å": "2.08 to 2.80", "contacts_of_bonding_length_between_copies": {"Al–Al": 18, "Al–C": 4}, "mean_bader_charge_e": 1.02, "work_function_eV": 3.79, "largest_move_of_a_slab_atom_Å": 0.64, "the_last_copy_is_bonded": "Al to 2 Al and 2 Ru", "the_last_copy's_wavenumbers_cm-1": "207 239 271 303 362 428 564 570 593 1162 1405 1421 3058 3130 3201", "structure_Å": "Al -1.53 8.67 2.01; C -2.95 9.51 3.41; Al 5.17 3.80 2.13; C 5.55 3.70 4.14; Al 2.07 5.84 2.01; C 2.88 5.07 3.62; Al 8.71 1.47 2.28; C 8.61 1.46 4.30; Al -0.93 6.15 1.99; C -0.41 7.55 3.57; Al 6.83 5.98 2.03; C 8.24 5.08 3.37; Al 3.32 8.23 2.30; C 3.23 7.91 4.31; Al 6.22 8.49 2.05; C 6.07 7.09 3.71; Al 3.10 1.43 2.12; C 2.67 1.57 4.09; Al 0.21 3.54 2.19; C 0.32 3.85 4.20; Al 5.90 1.07 1.97; C 5.46 0.68 3.87"}}, {"copies": 12, "per_nm²": 11.8, "each_further_copy_eV": {"rev-vdW-DF2": 3.11, "r²SCAN+rVV10": 3.23, "optB88-vdW": 3.14, "RPBE": 3.94, "range": "0.83 eV, 25% of their mean size (0.12 eV without RPBE)", "signs": "agree"}, "mean_of_all_copies_eV": {"rev-vdW-DF2": -0.21, "r²SCAN+rVV10": -0.33, "optB88-vdW": -0.26, "RPBE": 0.46}, "in_rev-vdW-DF2": {"copies_by_their_bonds": {"Al to 1 Al and 2 Ru": 7, "Al to 2 Al and 2 Ru": 4, "Al to 2 Ru": 1}, "bonds_to_the_slab_Å": {"Al–Al": "2.50 to 3.16", "Al–Ru": "2.39 to 2.63"}, "to_the_nearest_other_copy_Å": "2.26 to 2.89", "contacts_of_bonding_length_between_copies": {"Al–Al": 24, "Al–H": 4, "Al–C": 5}, "mean_bader_charge_e": 0.99, "work_function_eV": 3.89, "largest_move_of_a_slab_atom_Å": 0.57, "the_last_copy_is_bonded": "Al to 2 Al and 2 Ru", "the_last_copy's_wavenumbers_cm-1": "220 247 274 339 371 425 542 602 730 1249 1365 1443 2910 2987 3036", "structure_Å": "Al 0.11 3.23 2.14; C 0.60 3.13 4.09; Al 6.95 6.01 2.64; C 6.71 6.40 4.68; Al 1.57 6.49 2.28; C 1.55 6.78 4.30; Al -1.53 8.60 2.28; C -1.13 8.05 4.18; Al 5.55 3.38 2.30; C 5.80 3.25 4.32; Al 8.33 1.42 2.09; C 7.99 1.28 4.09; Al 2.74 3.90 1.85; C 3.28 4.64 3.65; Al 9.56 -1.09 1.94; C 10.50 0.04 3.36; Al 4.28 6.26 1.96; C 4.57 7.73 3.51; Al 3.22 8.80 2.02; C 2.00 9.59 3.32; Al 3.43 1.14 2.30; C 3.13 1.29 4.37; Al 9.38 5.85 1.92; C 8.62 4.73 3.46"}}], "denser_layers": "The search stopped once further copies bound over 3.5 eV more weakly than a lone one on PET-MAD. Beyond 10 in the cell further copies bind over 3.5 eV more weakly than a lone one in rev-vdW-DF2, so those rows are forced packings. A real layer may saturate well before that.", "unevenness": "In rev-vdW-DF2 these counts lie above patches of a thinner and a denser layer: 2 (0.32 eV a cell), 4 (0.33 eV a cell), 6 (0.18 eV a cell). Either the copies gather into islands, or the cell or the search missed a lower arrangement.", "whether_the_methods_agree_on_further_copies": {"margin_eV": 0.05, "on_each_member's_sign": {"agree": 10, "disagree": 0}, "on_each_pair's_order": {"agree": 33, "disagree": 10, "too_close_to_tell": 2}}, "run_times": ["a search for a fragment's layers with the learned potential PET-MAD (124 atoms): 3,037 s on 16 vCPUs (AMD EPYC).", "anneals by molecular dynamics, and relaxations with a learned potential, and not DFT, 10 runs (69 to 124 atoms): 89 to 132 s each on one shared H100.", "relaxations with a learned potential, and not DFT, 10 runs (69 to 124 atoms): 1 to 3 s each on one shared H100.", "rev-vdW-DF2 relaxation of a slab in our DFT code, 39 runs (64 to 124 atoms): 22 to 771 s each on 16 vCPUs (AMD EPYC, Intel Xeon).", "rev-vdW-DF2 single point on a slab in our DFT code, with a search for lower electronic states, 12 runs (64 to 124 atoms): 15 to 615 s each on 16 vCPUs (AMD EPYC, Intel Xeon).", "r²SCAN+rVV10 single point on a slab in our DFT code, with a search for lower electronic states, 11 runs (64 to 124 atoms): 86 to 738 s each on 16 vCPUs (AMD EPYC, Intel Xeon).", "optB88-vdW single point on a slab in our DFT code, with a search for lower electronic states, 11 runs (64 to 124 atoms): 29 to 89 s each on 16 vCPUs (AMD EPYC, Intel Xeon).", "RPBE single point on a slab in our DFT code, with a search for lower electronic states, 11 runs (64 to 124 atoms): 24 to 74 s each on 16 vCPUs (AMD EPYC, Intel Xeon).", "rev-vdW-DF2 force constants of an adsorbate by finite differences in our DFT code, 10 runs (69 to 124 atoms): 290 to 713 s each on 16 vCPUs (AMD EPYC, Intel Xeon)."]}